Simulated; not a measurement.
{"material": "amorphous Sn₀.₅Ti₀.₅O₁.₄₅N₀.₃₆ on GaN", "family": "amorphous insulators on GaN and silicon carbide", "design": {"channel": "GaN", "host": "Ti", "guest": "Sn", "share": 0.5, "nitrogen": 0.2}, "what": "one periodic stack of amorphous Sn₀.₅Ti₀.₅O₁.₄₅N₀.₃₆ and GaN(0001), with two interfaces", "formula": "Ga120Sn20Ti20H18N136O65", "method": "Quenched from the melt with the learned potential PET-MAD, and partly relaxed in r²SCAN with the channel's inner planes held. The barriers use this stack's line-up, HSE06 edges for the channel, and dielectric-dependent PBE0 edges for the vibrating glass. The channel is two mirrored halves, whose backs are capped with hydrogen and face each other across a gap.", "check_against_measurements": {"summary": "Barriers for holes were compared with 18 photoemission values from three groups, mostly of simple oxides on GaN. A change of insulator within one group's values was 0.63 eV off, against 1.03 eV for predicting no change, but among the metal oxides alone it was hardly better than predicting no change. Barriers for electrons failed the same check (1.6 eV off, no better than no change), and oxynitrides, the interface's own dipole and the other properties are unchecked.", "properties": {"barrier for holes": {"bar": "missed, with an error in a change of 0.63 eV, where 0.5 was allowed and predicting no change gives 1.03", "least_change_taken_as_resolved": "0.65 eV"}}, "failed": {"barrier for electrons": "an error in a change of 1.63 eV, against a bar of 0.50 and 1.60 for predicting no change"}}, "known_limit": "Against 12 measured cases on GaN and SiC, ten of this method's conduction edges were within about 0.8 eV, as often high as low. MgO's was about 3 eV too low, and that of an oxide of Al and Ti 1.5 eV too high. So a change in the barrier for electrons between insulators was no better than predicting none.", "caveats": ["By our own rule, a cell is partly crystallised if its cations' strongest Bragg peak is over half a perfect crystal's. Glassy ones have 0.15 to 0.4 of it, and some lie between.", "The hybrid's gaps of these glasses can miss those of real films by about 2 eV either way. Silica's is 9.9 eV against a measured 8.9 (Afanas'ev and Stesmans, 2000), and MgO's barriers on GaN are 2.3 eV for holes and 0.1 for electrons, against a measured 1.2 and 2.8 (Supardan and colleagues, 2019)."], "against_photoemission": "This very pair wasn't compared. In the check's TiO₂ on GaN, the insulator's conduction edge over the channel's valence edge is 0.53 eV above one group's measured value, and the barrier for holes is 0.34 eV above one group's measured value. Nitrogen moves the valence edge, and this design may miss by another amount.", "quench_ps": 14.1, "partly_crystallised": false, "strongest_bragg_peak_of_the_cations": 0.331, "barriers_ev": {"electrons": -0.069, "holes": 0.183}, "r2scan_gap_at_one_k_point_ev": 1.621, "largest_force_left_ev_angstrom": 0.685, "structure_from_learned_potential": {"lattice_angstrom": [[9.567, 5.524, 0.0], [-9.567, 5.524, 0.0], [0.0, 0.0, 46.602]], "sites_fractional": [["Ga", 0.9989, 0.502, 0.6032], ["Ga", 0.1679, 0.8369, 0.6007], ["Ga", 0.0006, 0.0006, 0.6039], ["Ga", 0.1724, 0.3391, 0.6018], ["Ga", 0.3369, 0.6745, 0.6021], ["Ga", 0.3362, 0.1749, 0.6025], ["Ga", 0.5076, 0.5087, 0.6049], ["Ga", 0.671, 0.8407, 0.602], ["Ga", 0.5052, 0.0029, 0.6006], ["Ga", 0.6691, 0.337, 0.6041], ["Ga", 0.8365, 0.6687, 0.6017], ["Ga", 0.8411, 0.1745, 0.6001], ["N", 0.1665, 0.6694, 0.5882], ["N", 0.3357, 0.006, 0.588], ["N", 0.1658, 0.1682, 0.5889], ["N", 0.3409, 0.5062, 0.5886], ["N", 0.5033, 0.8366, 0.5869], ["N", 0.5051, 0.3412, 0.5892], ["N", 0.6706, 0.6716, 0.5887], ["N", 0.8385, 0.0053, 0.588], ["N", 0.6721, 0.1737, 0.5883], ["N", 0.8333, 0.501, 0.5881], ["N", 0.0008, 0.8365, 0.5881], ["N", 0.0077, 0.3401, 0.5873], ["Ga", 0.1664, 0.6664, 0.5467], ["Ga", 0.3336, 0.001, 0.5465], ["Ga", 0.166, 0.1665, 0.547], ["Ga", 0.3351, 0.501, 0.547], ["Ga", 0.5002, 0.8333, 0.5461], ["Ga", 0.5013, 0.3351, 0.5473], ["Ga", 0.6665, 0.6666, 0.547], ["Ga", 0.8341, 0.0002, 0.5465], ["Ga", 0.6674, 0.1683, 0.5466], ["Ga", 0.8333, 0.4996, 0.5467], ["Ga", 0.9997, 0.8338, 0.5465], ["Ga", 0.0016, 0.3347, 0.5462], ["N", 0.0, 0.5, 0.5326], ["N", 0.1667, 0.8333, 0.5326], ["N", 0.0, 0.0, 0.5326], ["N", 0.1667, 0.3333, 0.5326], ["N", 0.3333, 0.6667, 0.5326], ["N", 0.3333, 0.1667, 0.5326], ["N", 0.5, 0.5, 0.5326], ["N", 0.6667, 0.8333, 0.5326], ["N", 0.5, 0.0, 0.5326], ["N", 0.6667, 0.3333, 0.5326], ["N", 0.8333, 0.6667, 0.5326], ["N", 0.8333, 0.1667, 0.5326], ["Ga", 0.0, 0.5, 0.4906], ["Ga", 0.1667, 0.8333, 0.4906], ["Ga", 0.0, 0.0, 0.4906], ["Ga", 0.1667, 0.3333, 0.4906], ["Ga", 0.3333, 0.6667, 0.4906], ["Ga", 0.3333, 0.1667, 0.4906], ["Ga", 0.5, 0.5, 0.4906], ["Ga", 0.6667, 0.8333, 0.4906], ["Ga", 0.5, 0.0, 0.4906], ["Ga", 0.6667, 0.3333, 0.4906], ["Ga", 0.8333, 0.6667, 0.4906], ["Ga", 0.8333, 0.1667, 0.4906], ["N", 0.1667, 0.6667, 0.4769], ["N", 0.3333, 1.0, 0.4769], ["N", 0.1667, 0.1667, 0.4769], ["N", 0.3333, 0.5, 0.4769], ["N", 0.5, 0.8333, 0.4769], ["N", 0.5, 0.3333, 0.4769], ["N", 0.6667, 0.6667, 0.4769], ["N", 0.8333, 1.0, 0.4769], ["N", 0.6667, 0.1667, 0.4769], ["N", 0.8333, 0.5, 0.4769], ["N", 0.0, 0.8333, 0.4769], ["N", 1.0, 0.3333, 0.4769], ["Ga", 0.1667, 0.6667, 0.4349], ["Ga", 0.3333, 1.0, 0.4349], ["Ga", 0.1667, 0.1667, 0.4349], ["Ga", 0.3333, 0.5, 0.4349], ["Ga", 0.5, 0.8333, 0.4349], ["Ga", 0.5, 0.3333, 0.4349], ["Ga", 0.6667, 0.6667, 0.4349], ["Ga", 0.8333, 1.0, 0.4349], ["Ga", 0.6667, 0.1667, 0.4349], ["Ga", 0.8333, 0.5, 0.4349], ["Ga", 0.0, 0.8333, 0.4349], ["Ga", 1.0, 0.3333, 0.4349], ["N", 0.0, 0.5, 0.4211], ["N", 0.1667, 0.8333, 0.4211], ["N", 0.0, 0.0, 0.4211], ["N", 0.1667, 0.3333, 0.4211], ["N", 0.3333, 0.6667, 0.4211], ["N", 0.3333, 0.1667, 0.4211], ["N", 0.5, 0.5, 0.4211], ["N", 0.6667, 0.8333, 0.4211], ["N", 0.5, 0.0, 0.4211], ["N", 0.6667, 0.3333, 0.4211], ["N", 0.8333, 0.6667, 0.4211], ["N", 0.8333, 0.1667, 0.4211], ["Ga", 0.0, 0.5, 0.3791], ["Ga", 0.1667, 0.8333, 0.3791], ["Ga", 0.0, 0.0, 0.3791], ["Ga", 0.1667, 0.3333, 0.3791], ["Ga", 0.3333, 0.6667, 0.3791], ["Ga", 0.3333, 0.1667, 0.3791], ["Ga", 0.5, 0.5, 0.3791], ["Ga", 0.6667, 0.8333, 0.3791], ["Ga", 0.5, 0.0, 0.3791], ["Ga", 0.6667, 0.3333, 0.3791], ["Ga", 0.8333, 0.6667, 0.3791], ["Ga", 0.8333, 0.1667, 0.3791], ["N", 0.1667, 0.6667, 0.3654], ["N", 0.3333, 1.0, 0.3654], ["N", 0.1667, 0.1667, 0.3654], ["N", 0.3333, 0.5, 0.3654], ["N", 0.5, 0.8333, 0.3654], ["N", 0.5, 0.3333, 0.3654], ["N", 0.6667, 0.6667, 0.3654], ["N", 0.8333, 1.0, 0.3654], ["N", 0.6667, 0.1667, 0.3654], ["N", 0.8333, 0.5, 0.3654], ["N", 0.0, 0.8333, 0.3654], ["N", 1.0, 0.3333, 0.3654], ["H", 0.3333, 1.0, 0.3435], ["H", 0.1667, 0.1667, 0.3435], ["H", 0.3333, 0.5, 0.3435], ["H", 0.5, 0.8333, 0.3435], ["H", 0.6667, 0.6667, 0.3435], ["H", 0.6667, 0.1667, 0.3435], ["H", 0.8333, 0.5, 0.3435], ["H", 0.0, 0.8333, 0.3435], ["H", 1.0, 0.3333, 0.3435], ["Ga", 0.0005, 0.4988, 0.9987], ["Ga", 0.1714, 0.8342, 0.0011], ["Ga", 0.0033, 0.0013, 0.0001], ["Ga", 0.1707, 0.3321, 0.9988], ["Ga", 0.3374, 0.6647, 0.0001], ["Ga", 0.3378, 0.1668, 0.9994], ["Ga", 0.5037, 0.5004, 0.9989], ["Ga", 0.6709, 0.8341, 0.0002], ["Ga", 0.5021, 0.9997, 0.0002], ["Ga", 0.6685, 0.3342, 0.9993], ["Ga", 0.8348, 0.667, 0.0014], ["Ga", 0.8362, 0.1668, 0.0001], ["N", 0.1691, 0.6642, 0.0132], ["N", 0.3375, 0.0012, 0.0149], ["N", 0.1698, 0.1664, 0.0138], ["N", 0.3357, 0.4976, 0.0138], ["N", 0.5035, 0.8331, 0.0139], ["N", 0.503, 0.3348, 0.014], ["N", 0.6676, 0.6673, 0.0141], ["N", 0.8359, 0.9998, 0.0143], ["N", 0.6697, 0.1679, 0.0133], ["N", 0.8355, 0.4996, 0.0141], ["N", 0.0031, 0.8345, 0.0138], ["N", 0.0039, 0.3335, 0.0129], ["Ga", 0.1669, 0.6659, 0.0552], ["Ga", 0.3342, 0.0008, 0.0559], ["Ga", 0.1675, 0.167, 0.0553], ["Ga", 0.3338, 0.4993, 0.0553], ["Ga", 0.5005, 0.8333, 0.0555], ["Ga", 0.5004, 0.3336, 0.0553], ["Ga", 0.6661, 0.6664, 0.0556], ["Ga", 0.8337, 0.9998, 0.0557], ["Ga", 0.6669, 0.167, 0.0552], ["Ga", 0.8335, 0.4994, 0.0555], ["Ga", 0.0006, 0.8339, 0.0556], ["Ga", 0.0011, 0.3336, 0.055], ["N", 0.0, 0.5, 0.0695], ["N", 0.1667, 0.8333, 0.0695], ["N", 0.0, 0.0, 0.0695], ["N", 0.1667, 0.3333, 0.0695], ["N", 0.3333, 0.6667, 0.0695], ["N", 0.3333, 0.1667, 0.0695], ["N", 0.5, 0.5, 0.0695], ["N", 0.6667, 0.8333, 0.0695], ["N", 0.5, 0.0, 0.0695], ["N", 0.6667, 0.3333, 0.0695], ["N", 0.8333, 0.6667, 0.0695], ["N", 0.8333, 0.1667, 0.0695], ["Ga", 0.0, 0.5, 0.1115], ["Ga", 0.1667, 0.8333, 0.1115], ["Ga", 0.0, 0.0, 0.1115], ["Ga", 0.1667, 0.3333, 0.1115], ["Ga", 0.3333, 0.6667, 0.1115], ["Ga", 0.3333, 0.1667, 0.1115], ["Ga", 0.5, 0.5, 0.1115], ["Ga", 0.6667, 0.8333, 0.1115], ["Ga", 0.5, 0.0, 0.1115], ["Ga", 0.6667, 0.3333, 0.1115], ["Ga", 0.8333, 0.6667, 0.1115], ["Ga", 0.8333, 0.1667, 0.1115], ["N", 0.1667, 0.6667, 0.1252], ["N", 0.3333, 1.0, 0.1252], ["N", 0.1667, 0.1667, 0.1252], ["N", 0.3333, 0.5, 0.1252], ["N", 0.5, 0.8333, 0.1252], ["N", 0.5, 0.3333, 0.1252], ["N", 0.6667, 0.6667, 0.1252], ["N", 0.8333, 1.0, 0.1252], ["N", 0.6667, 0.1667, 0.1252], ["N", 0.8333, 0.5, 0.1252], ["N", 0.0, 0.8333, 0.1252], ["N", 1.0, 0.3333, 0.1252], ["Ga", 0.1667, 0.6667, 0.1672], ["Ga", 0.3333, 1.0, 0.1672], ["Ga", 0.1667, 0.1667, 0.1672], ["Ga", 0.3333, 0.5, 0.1672], ["Ga", 0.5, 0.8333, 0.1672], ["Ga", 0.5, 0.3333, 0.1672], ["Ga", 0.6667, 0.6667, 0.1672], ["Ga", 0.8333, 1.0, 0.1672], ["Ga", 0.6667, 0.1667, 0.1672], ["Ga", 0.8333, 0.5, 0.1672], ["Ga", 0.0, 0.8333, 0.1672], ["Ga", 1.0, 0.3333, 0.1672], ["N", 0.0, 0.5, 0.1809], ["N", 0.1667, 0.8333, 0.1809], ["N", 0.0, 0.0, 0.1809], ["N", 0.1667, 0.3333, 0.1809], ["N", 0.3333, 0.6667, 0.1809], ["N", 0.3333, 0.1667, 0.1809], ["N", 0.5, 0.5, 0.1809], ["N", 0.6667, 0.8333, 0.1809], ["N", 0.5, 0.0, 0.1809], ["N", 0.6667, 0.3333, 0.1809], ["N", 0.8333, 0.6667, 0.1809], ["N", 0.8333, 0.1667, 0.1809], ["Ga", 0.0, 0.5, 0.2229], ["Ga", 0.1667, 0.8333, 0.2229], ["Ga", 0.0, 0.0, 0.2229], ["Ga", 0.1667, 0.3333, 0.2229], ["Ga", 0.3333, 0.6667, 0.2229], ["Ga", 0.3333, 0.1667, 0.2229], ["Ga", 0.5, 0.5, 0.2229], ["Ga", 0.6667, 0.8333, 0.2229], ["Ga", 0.5, 0.0, 0.2229], ["Ga", 0.6667, 0.3333, 0.2229], ["Ga", 0.8333, 0.6667, 0.2229], ["Ga", 0.8333, 0.1667, 0.2229], ["N", 0.1667, 0.6667, 0.2367], ["N", 0.3333, 1.0, 0.2367], ["N", 0.1667, 0.1667, 0.2367], ["N", 0.3333, 0.5, 0.2367], ["N", 0.5, 0.8333, 0.2367], ["N", 0.5, 0.3333, 0.2367], ["N", 0.6667, 0.6667, 0.2367], ["N", 0.8333, 1.0, 0.2367], ["N", 0.6667, 0.1667, 0.2367], ["N", 0.8333, 0.5, 0.2367], ["N", 0.0, 0.8333, 0.2367], ["N", 1.0, 0.3333, 0.2367], ["H", 0.3333, 1.0, 0.2585], ["H", 0.1667, 0.1667, 0.2585], ["H", 0.3333, 0.5, 0.2585], ["H", 0.5, 0.8333, 0.2585], ["H", 0.6667, 0.6667, 0.2585], ["H", 0.6667, 0.1667, 0.2585], ["H", 0.8333, 0.5, 0.2585], ["H", 0.0, 0.8333, 0.2585], ["H", 1.0, 0.3333, 0.2585], ["N", 0.9899, 0.4857, 0.6428], ["O", 0.4952, 0.3889, 0.6987], ["O", 0.3711, 0.4805, 0.8513], ["O", 0.5295, 0.0756, 0.8652], ["O", 0.8347, 0.1448, 0.9608], ["O", 0.6202, 0.6683, 0.7444], ["Sn", 0.1677, 0.5147, 0.6604], ["O", 0.8404, 0.1522, 0.8001], ["N", 0.8055, 0.0746, 0.8597], ["O", 0.0009, 0.0246, 0.9606], ["Sn", 0.8478, 0.757, 0.8356], ["N", 0.6846, 0.5019, 0.9158], ["Ti", 0.9949, 0.7966, 0.7718], ["O", 0.9639, 0.9353, 0.8641], ["O", 0.0945, 0.5158, 0.732], ["Sn", 0.8124, 0.017, 0.663], ["Sn", 0.9952, 0.8231, 0.6671], ["O", 0.5014, 0.0074, 0.6392], ["Sn", 0.1787, 0.1597, 0.9353], ["Ti", 0.4169, 0.8635, 0.7794], ["Ti", 0.0166, 0.8385, 0.8945], ["O", 0.5635, 0.8336, 0.855], ["O", 0.2195, 0.8975, 0.867], ["O", 0.6719, 0.0371, 0.7438], ["O", 0.3843, 0.1967, 0.8376], ["O", 0.0297, 0.3501, 0.6879], ["O", 0.5439, 0.3842, 0.7551], ["N", 0.8085, 0.4532, 0.6993], ["O", 0.3329, 0.4445, 0.7417], ["Sn", 0.3426, 0.3377, 0.6665], ["O", 0.9727, 0.7134, 0.8579], ["N", 0.3722, 0.862, 0.912], ["N", 0.5224, 0.5213, 0.6482], ["O", 0.8546, 0.8021, 0.9137], ["O", 0.684, 0.3514, 0.6444], ["O", 0.0791, 0.2488, 0.8409], ["Ti", 0.686, 0.6535, 0.932], ["Sn", 0.5215, 0.6453, 0.8697], ["Sn", 0.2045, 0.6869, 0.8958], ["O", 0.2022, 0.3617, 0.6417], ["N", 0.3504, 0.1648, 0.9592], ["O", 0.0665, 0.7053, 0.6884], ["Sn", 0.5027, 0.7009, 0.6622], ["O", 0.4892, 0.9786, 0.9611], ["Ti", 0.4529, 0.6374, 0.7313], ["O", 0.3694, 0.6542, 0.9615], ["O", 0.4765, 0.0879, 0.7894], ["O", 0.4068, 0.7197, 0.7573], ["Sn", 0.6785, 0.1445, 0.7786], ["Ti", 0.2532, 0.9489, 0.726], ["O", 0.2821, 0.7669, 0.803], ["Sn", 0.3552, 0.0959, 0.8757], ["Ti", 0.0557, 0.0739, 0.722], ["Ti", 0.8456, 0.0243, 0.939], ["O", 0.129, 0.9698, 0.697], ["N", 0.6689, 0.8516, 0.6417], ["Sn", 0.15, 0.7756, 0.8321], ["N", 0.1399, 0.9117, 0.8002], ["Sn", 0.8577, 0.5267, 0.9383], ["O", 0.6683, 0.3476, 0.9597], ["N", 0.1809, 0.9907, 0.9134], ["Sn", 0.6989, 0.5178, 0.67], ["Ti", 0.2749, 0.2983, 0.8413], ["O", 0.2183, 0.2535, 0.7019], ["Sn", 0.081, 0.3036, 0.7935], ["Ti", 0.3347, 0.4949, 0.9342], ["Ti", 0.5771, 0.0611, 0.7146], ["Ti", 0.997, 0.115, 0.8701], ["Ti", 0.0004, 0.6065, 0.7203], ["N", 0.5207, 0.6588, 0.9137], ["O", 0.9853, 0.4892, 0.9597], ["O", 0.9716, 0.975, 0.6438], ["O", 0.996, 0.1321, 0.9114], ["O", 0.8234, 0.6619, 0.9624], ["O", 0.5654, 0.7806, 0.7019], ["O", 0.8663, 0.187, 0.6395], ["N", 0.3327, 0.6842, 0.6424], ["O", 0.6845, 0.8435, 0.9597], ["O", 0.6707, 0.6268, 0.8526], ["Sn", 0.3487, 0.0188, 0.6562], ["O", 0.5176, 0.505, 0.9591], ["O", 0.7137, 0.1242, 0.6848], ["O", 0.8929, 0.6801, 0.8012], ["O", 0.8161, 0.8868, 0.812], ["O", 0.4754, 0.1878, 0.9104], ["O", 0.1198, 0.7848, 0.7433], ["O", 0.0563, 0.2296, 0.7429], ["O", 0.5873, 0.941, 0.7989], ["O", 0.7771, 0.3424, 0.7674], ["O", 0.3965, 0.9424, 0.7442], ["O", 0.1759, 0.6367, 0.8552], ["Ti", 0.3922, 0.3184, 0.733], ["O", 0.3838, 0.9801, 0.6951], ["Sn", 0.7749, 0.8235, 0.7238], ["Ti", 0.3223, 0.9789, 0.9401], ["N", 0.2517, 0.2612, 0.7993], ["O", 0.0227, 0.6731, 0.9112], ["O", 0.8633, 0.6018, 0.7457], ["O", 0.2766, 0.116, 0.7433], ["O", 0.3532, 0.3472, 0.9182], ["Ti", 0.7134, 0.4122, 0.7408], ["Sn", 0.8384, 0.3264, 0.6682], ["Sn", 0.5065, 0.827, 0.9371], ["O", 0.8505, 0.6624, 0.6412], ["O", 0.8039, 0.7185, 0.6909], ["O", 0.1935, 0.8506, 0.9624], ["O", 0.3135, 0.5378, 0.6929], ["N", 0.9536, 0.9163, 0.7495], ["N", 0.34, 0.1839, 0.6429], ["Sn", 0.308, 0.1124, 0.7968], ["O", 0.6838, 0.9791, 0.9145], ["N", 0.8909, 0.0074, 0.7012], ["Ti", 0.1431, 0.3854, 0.7203], ["O", 0.597, 0.22, 0.7241], ["Ti", 0.7445, 0.989, 0.823], ["Ti", 0.624, 0.9964, 0.877], ["Ti", 0.5131, 0.3277, 0.9356], ["O", 0.2253, 0.5262, 0.9108], ["O", 0.1645, 0.8659, 0.6403], ["O", 0.1969, 0.3361, 0.9593], ["O", 0.2088, 0.1786, 0.8737]]}, "structure_after_r2scan": {"lattice_angstrom": [[9.567, 5.524, 0.0], [-9.567, 5.524, 0.0], [0.0, 0.0, 46.602]], "sites_fractional": [["Ga", 0.9936, 0.4977, 0.6038], ["Ga", 0.162, 0.8323, 0.6005], ["Ga", 0.9957, 0.9967, 0.6037], ["Ga", 0.1673, 0.3346, 0.6023], ["Ga", 0.3306, 0.6694, 0.6027], ["Ga", 0.3309, 0.1704, 0.6031], ["Ga", 0.501, 0.5018, 0.6049], ["Ga", 0.6659, 0.8361, 0.6016], ["Ga", 0.5004, 0.9989, 0.6006], ["Ga", 0.6647, 0.3327, 0.6031], ["Ga", 0.8313, 0.6641, 0.6009], ["Ga", 0.8363, 0.1703, 0.5999], ["N", 0.1617, 0.6652, 0.5887], ["N", 0.3307, 0.0021, 0.5885], ["N", 0.1617, 0.1649, 0.5894], ["N", 0.3356, 0.5013, 0.5892], ["N", 0.4975, 0.8319, 0.5873], ["N", 0.4996, 0.336, 0.5895], ["N", 0.6646, 0.6659, 0.5889], ["N", 0.8341, 0.0015, 0.5881], ["N", 0.6674, 0.1691, 0.5883], ["N", 0.8297, 0.4972, 0.588], ["N", 0.996, 0.833, 0.5881], ["N", 0.0035, 0.3366, 0.5879], ["Ga", 0.1659, 0.6658, 0.5467], ["Ga", 0.3331, 0.0007, 0.5465], ["Ga", 0.1656, 0.1663, 0.547], ["Ga", 0.3344, 0.5004, 0.5471], ["Ga", 0.4994, 0.8327, 0.5461], ["Ga", 0.5003, 0.3344, 0.5471], ["Ga", 0.6656, 0.6659, 0.5468], ["Ga", 0.8338, 1.0, 0.5464], ["Ga", 0.6668, 0.1675, 0.5463], ["Ga", 0.8332, 0.4993, 0.5465], ["Ga", 0.9993, 0.8337, 0.5463], ["Ga", 0.0014, 0.3345, 0.5464], ["N", 0.0, 0.5, 0.5326], ["N", 0.1667, 0.8333, 0.5326], ["N", 0.0, 0.0, 0.5326], ["N", 0.1667, 0.3333, 0.5326], ["N", 0.3333, 0.6667, 0.5326], ["N", 0.3333, 0.1667, 0.5326], ["N", 0.5, 0.5, 0.5326], ["N", 0.6667, 0.8333, 0.5326], ["N", 0.5, 0.0, 0.5326], ["N", 0.6667, 0.3333, 0.5326], ["N", 0.8333, 0.6667, 0.5326], ["N", 0.8333, 0.1667, 0.5326], ["Ga", 0.0, 0.5, 0.4906], ["Ga", 0.1667, 0.8333, 0.4906], ["Ga", 0.0, 0.0, 0.4906], ["Ga", 0.1667, 0.3333, 0.4906], ["Ga", 0.3333, 0.6667, 0.4906], ["Ga", 0.3333, 0.1667, 0.4906], ["Ga", 0.5, 0.5, 0.4906], ["Ga", 0.6667, 0.8333, 0.4906], ["Ga", 0.5, 0.0, 0.4906], ["Ga", 0.6667, 0.3333, 0.4906], ["Ga", 0.8333, 0.6667, 0.4906], ["Ga", 0.8333, 0.1667, 0.4906], ["N", 0.1667, 0.6667, 0.4769], ["N", 0.3333, 1.0, 0.4769], ["N", 0.1667, 0.1667, 0.4769], ["N", 0.3333, 0.5, 0.4769], ["N", 0.5, 0.8333, 0.4769], ["N", 0.5, 0.3333, 0.4769], ["N", 0.6667, 0.6667, 0.4769], ["N", 0.8333, 1.0, 0.4769], ["N", 0.6667, 0.1667, 0.4769], ["N", 0.8333, 0.5, 0.4769], ["N", 0.0, 0.8333, 0.4769], ["N", 1.0, 0.3333, 0.4769], ["Ga", 0.1667, 0.6667, 0.4349], ["Ga", 0.3333, 1.0, 0.4349], ["Ga", 0.1667, 0.1667, 0.4349], ["Ga", 0.3333, 0.5, 0.4349], ["Ga", 0.5, 0.8333, 0.4349], ["Ga", 0.5, 0.3333, 0.4349], ["Ga", 0.6667, 0.6667, 0.4349], ["Ga", 0.8333, 1.0, 0.4349], ["Ga", 0.6667, 0.1667, 0.4349], ["Ga", 0.8333, 0.5, 0.4349], ["Ga", 0.0, 0.8333, 0.4349], ["Ga", 1.0, 0.3333, 0.4349], ["N", 0.0, 0.5, 0.4211], ["N", 0.1667, 0.8333, 0.4211], ["N", 0.0, 0.0, 0.4211], ["N", 0.1667, 0.3333, 0.4211], ["N", 0.3333, 0.6667, 0.4211], ["N", 0.3333, 0.1667, 0.4211], ["N", 0.5, 0.5, 0.4211], ["N", 0.6667, 0.8333, 0.4211], ["N", 0.5, 0.0, 0.4211], ["N", 0.6667, 0.3333, 0.4211], ["N", 0.8333, 0.6667, 0.4211], ["N", 0.8333, 0.1667, 0.4211], ["Ga", 0.0, 0.5, 0.3791], ["Ga", 0.1667, 0.8333, 0.3791], ["Ga", 0.0, 0.0, 0.3791], ["Ga", 0.1667, 0.3333, 0.3791], ["Ga", 0.3333, 0.6667, 0.3791], ["Ga", 0.3333, 0.1667, 0.3791], ["Ga", 0.5, 0.5, 0.3791], ["Ga", 0.6667, 0.8333, 0.3791], ["Ga", 0.5, 0.0, 0.3791], ["Ga", 0.6667, 0.3333, 0.3791], ["Ga", 0.8333, 0.6667, 0.3791], ["Ga", 0.8333, 0.1667, 0.3791], ["N", 0.1667, 0.6667, 0.3654], ["N", 0.3333, 1.0, 0.3654], ["N", 0.1667, 0.1667, 0.3654], ["N", 0.3333, 0.5, 0.3654], ["N", 0.5, 0.8333, 0.3654], ["N", 0.5, 0.3333, 0.3654], ["N", 0.6667, 0.6667, 0.3654], ["N", 0.8333, 1.0, 0.3654], ["N", 0.6667, 0.1667, 0.3654], ["N", 0.8333, 0.5, 0.3654], ["N", 0.0, 0.8333, 0.3654], ["N", 1.0, 0.3333, 0.3654], ["H", 0.3333, 1.0, 0.3435], ["H", 0.1667, 0.1667, 0.3435], ["H", 0.3333, 0.5, 0.3435], ["H", 0.5, 0.8333, 0.3435], ["H", 0.6667, 0.6667, 0.3435], ["H", 0.6667, 0.1667, 0.3435], ["H", 0.8333, 0.5, 0.3435], ["H", 0.0, 0.8333, 0.3435], ["H", 1.0, 0.3333, 0.3435], ["Ga", 0.9991, 0.4992, 0.9988], ["Ga", 0.17, 0.8351, 0.0007], ["Ga", 0.0026, 0.0021, 0.9998], ["Ga", 0.1698, 0.3323, 0.9986], ["Ga", 0.3367, 0.6648, 0.0003], ["Ga", 0.3363, 0.1675, 0.9995], ["Ga", 0.5033, 0.5011, 0.9988], ["Ga", 0.67, 0.8342, 0.0004], ["Ga", 0.5008, 0.9997, 0.001], ["Ga", 0.6671, 0.3346, 0.9995], ["Ga", 0.8336, 0.6672, 0.0014], ["Ga", 0.835, 0.1674, 0.0007], ["N", 0.1687, 0.6657, 0.0127], ["N", 0.336, 0.0014, 0.0147], ["N", 0.1688, 0.1671, 0.0135], ["N", 0.335, 0.4978, 0.0134], ["N", 0.5028, 0.8332, 0.0138], ["N", 0.5019, 0.3353, 0.0137], ["N", 0.6668, 0.6676, 0.014], ["N", 0.8353, 0.0002, 0.0141], ["N", 0.6682, 0.1681, 0.0133], ["N", 0.8344, 0.5, 0.014], ["N", 0.0022, 0.8351, 0.0134], ["N", 0.0038, 0.3344, 0.0127], ["Ga", 0.1668, 0.6663, 0.0552], ["Ga", 0.3338, 0.0007, 0.056], ["Ga", 0.1672, 0.1671, 0.0553], ["Ga", 0.3336, 0.4991, 0.0553], ["Ga", 0.5004, 0.8333, 0.0557], ["Ga", 0.5002, 0.3338, 0.0553], ["Ga", 0.666, 0.6664, 0.0557], ["Ga", 0.8337, 0.9998, 0.0558], ["Ga", 0.6668, 0.1672, 0.0555], ["Ga", 0.8334, 0.4996, 0.0556], ["Ga", 0.0004, 0.834, 0.0556], ["Ga", 0.0012, 0.3339, 0.0551], ["N", 0.0, 0.5, 0.0695], ["N", 0.1667, 0.8333, 0.0695], ["N", 0.0, 0.0, 0.0695], ["N", 0.1667, 0.3333, 0.0695], ["N", 0.3333, 0.6667, 0.0695], ["N", 0.3333, 0.1667, 0.0695], ["N", 0.5, 0.5, 0.0695], ["N", 0.6667, 0.8333, 0.0695], ["N", 0.5, 0.0, 0.0695], ["N", 0.6667, 0.3333, 0.0695], ["N", 0.8333, 0.6667, 0.0695], ["N", 0.8333, 0.1667, 0.0695], ["Ga", 0.0, 0.5, 0.1115], ["Ga", 0.1667, 0.8333, 0.1115], ["Ga", 0.0, 0.0, 0.1115], ["Ga", 0.1667, 0.3333, 0.1115], ["Ga", 0.3333, 0.6667, 0.1115], ["Ga", 0.3333, 0.1667, 0.1115], ["Ga", 0.5, 0.5, 0.1115], ["Ga", 0.6667, 0.8333, 0.1115], ["Ga", 0.5, 0.0, 0.1115], ["Ga", 0.6667, 0.3333, 0.1115], ["Ga", 0.8333, 0.6667, 0.1115], ["Ga", 0.8333, 0.1667, 0.1115], ["N", 0.1667, 0.6667, 0.1252], ["N", 0.3333, 1.0, 0.1252], ["N", 0.1667, 0.1667, 0.1252], ["N", 0.3333, 0.5, 0.1252], ["N", 0.5, 0.8333, 0.1252], ["N", 0.5, 0.3333, 0.1252], ["N", 0.6667, 0.6667, 0.1252], ["N", 0.8333, 1.0, 0.1252], ["N", 0.6667, 0.1667, 0.1252], ["N", 0.8333, 0.5, 0.1252], ["N", 0.0, 0.8333, 0.1252], ["N", 1.0, 0.3333, 0.1252], ["Ga", 0.1667, 0.6667, 0.1672], ["Ga", 0.3333, 1.0, 0.1672], ["Ga", 0.1667, 0.1667, 0.1672], ["Ga", 0.3333, 0.5, 0.1672], ["Ga", 0.5, 0.8333, 0.1672], ["Ga", 0.5, 0.3333, 0.1672], ["Ga", 0.6667, 0.6667, 0.1672], ["Ga", 0.8333, 1.0, 0.1672], ["Ga", 0.6667, 0.1667, 0.1672], ["Ga", 0.8333, 0.5, 0.1672], ["Ga", 0.0, 0.8333, 0.1672], ["Ga", 1.0, 0.3333, 0.1672], ["N", 0.0, 0.5, 0.1809], ["N", 0.1667, 0.8333, 0.1809], ["N", 0.0, 0.0, 0.1809], ["N", 0.1667, 0.3333, 0.1809], ["N", 0.3333, 0.6667, 0.1809], ["N", 0.3333, 0.1667, 0.1809], ["N", 0.5, 0.5, 0.1809], ["N", 0.6667, 0.8333, 0.1809], ["N", 0.5, 0.0, 0.1809], ["N", 0.6667, 0.3333, 0.1809], ["N", 0.8333, 0.6667, 0.1809], ["N", 0.8333, 0.1667, 0.1809], ["Ga", 0.0, 0.5, 0.2229], ["Ga", 0.1667, 0.8333, 0.2229], ["Ga", 0.0, 0.0, 0.2229], ["Ga", 0.1667, 0.3333, 0.2229], ["Ga", 0.3333, 0.6667, 0.2229], ["Ga", 0.3333, 0.1667, 0.2229], ["Ga", 0.5, 0.5, 0.2229], ["Ga", 0.6667, 0.8333, 0.2229], ["Ga", 0.5, 0.0, 0.2229], ["Ga", 0.6667, 0.3333, 0.2229], ["Ga", 0.8333, 0.6667, 0.2229], ["Ga", 0.8333, 0.1667, 0.2229], ["N", 0.1667, 0.6667, 0.2367], ["N", 0.3333, 1.0, 0.2367], ["N", 0.1667, 0.1667, 0.2367], ["N", 0.3333, 0.5, 0.2367], ["N", 0.5, 0.8333, 0.2367], ["N", 0.5, 0.3333, 0.2367], ["N", 0.6667, 0.6667, 0.2367], ["N", 0.8333, 1.0, 0.2367], ["N", 0.6667, 0.1667, 0.2367], ["N", 0.8333, 0.5, 0.2367], ["N", 0.0, 0.8333, 0.2367], ["N", 1.0, 0.3333, 0.2367], ["H", 0.3333, 1.0, 0.2585], ["H", 0.1667, 0.1667, 0.2585], ["H", 0.3333, 0.5, 0.2585], ["H", 0.5, 0.8333, 0.2585], ["H", 0.6667, 0.6667, 0.2585], ["H", 0.6667, 0.1667, 0.2585], ["H", 0.8333, 0.5, 0.2585], ["H", 0.0, 0.8333, 0.2585], ["H", 1.0, 0.3333, 0.2585], ["N", 0.9791, 0.4778, 0.6438], ["O", 0.4542, 0.3662, 0.7026], ["O", 0.3677, 0.4742, 0.8483], ["O", 0.5151, 0.0711, 0.8625], ["O", 0.8289, 0.1465, 0.9613], ["O", 0.5936, 0.6403, 0.7431], ["Sn", 0.1541, 0.5034, 0.6616], ["O", 0.8131, 0.1403, 0.7983], ["N", 0.7777, 0.0713, 0.8594], ["O", 0.9988, 0.0264, 0.9601], ["Sn", 0.8597, 0.7796, 0.833], ["N", 0.6797, 0.4994, 0.9155], ["Ti", 0.949, 0.7638, 0.7707], ["O", 0.9646, 0.9458, 0.8643], ["O", 0.0556, 0.4923, 0.7347], ["Sn", 0.8047, 0.0089, 0.6624], ["Sn", 0.9822, 0.8123, 0.6666], ["O", 0.4925, 0.9974, 0.6394], ["Sn", 0.1732, 0.1617, 0.9339], ["Ti", 0.392, 0.8421, 0.7784], ["Ti", 0.0088, 0.834, 0.894], ["O", 0.5508, 0.8312, 0.8538], ["O", 0.2082, 0.8732, 0.8676], ["O", 0.6402, 0.0188, 0.7435], ["O", 0.324, 0.163, 0.8413], ["O", 0.0032, 0.3328, 0.6897], ["O", 0.5081, 0.3572, 0.757], ["N", 0.7839, 0.4404, 0.6991], ["O", 0.297, 0.4222, 0.7446], ["Sn", 0.3217, 0.3184, 0.6684], ["O", 0.9539, 0.7068, 0.858], ["N", 0.3786, 0.8654, 0.9098], ["N", 0.5078, 0.5064, 0.6496], ["O", 0.8524, 0.8001, 0.9134], ["O", 0.6738, 0.3435, 0.6437], ["O", 0.0435, 0.2297, 0.8345], ["Ti", 0.6822, 0.6516, 0.9317], ["Sn", 0.514, 0.6389, 0.8685], ["Sn", 0.2026, 0.6894, 0.896], ["O", 0.1885, 0.3501, 0.6432], ["N", 0.3458, 0.1644, 0.959], ["O", 0.0506, 0.6954, 0.6899], ["Sn", 0.4973, 0.6918, 0.6611], ["O", 0.4823, 0.9767, 0.9613], ["Ti", 0.4237, 0.6089, 0.7313], ["O", 0.3685, 0.655, 0.9613], ["O", 0.4421, 0.0677, 0.7915], ["O", 0.3847, 0.7, 0.7568], ["Sn", 0.6436, 0.1277, 0.7778], ["Ti", 0.2216, 0.9237, 0.7261], ["O", 0.2608, 0.7526, 0.8032], ["Sn", 0.346, 0.073, 0.8776], ["Ti", 0.0287, 0.054, 0.7218], ["Ti", 0.838, 0.0241, 0.9399], ["O", 0.1008, 0.954, 0.6979], ["N", 0.6632, 0.8423, 0.6415], ["Sn", 0.1286, 0.7471, 0.8335], ["N", 0.0866, 0.8712, 0.8045], ["Sn", 0.8521, 0.5241, 0.9385], ["O", 0.6658, 0.349, 0.9598], ["N", 0.1828, 0.0046, 0.9097], ["Sn", 0.6889, 0.511, 0.6685], ["Ti", 0.2445, 0.2909, 0.8413], ["O", 0.1803, 0.231, 0.7041], ["Sn", 0.0075, 0.1683, 0.7917], ["Ti", 0.3356, 0.4965, 0.9344], ["Ti", 0.5549, 0.0483, 0.713], ["Ti", 0.9731, 0.1146, 0.8699], ["Ti", 0.9685, 0.587, 0.7204], ["N", 0.5191, 0.6583, 0.9125], ["O", 0.9845, 0.4933, 0.9596], ["O", 0.9637, 0.9685, 0.6441], ["O", 0.9755, 0.124, 0.9114], ["O", 0.8192, 0.6604, 0.9621], ["O", 0.5434, 0.7565, 0.7019], ["O", 0.8524, 0.1785, 0.6398], ["N", 0.3222, 0.6701, 0.6434], ["O", 0.6807, 0.8425, 0.9594], ["O", 0.6774, 0.6575, 0.8506], ["Sn", 0.3381, 0.0061, 0.6559], ["O", 0.5153, 0.5078, 0.9586], ["O", 0.6941, 0.1137, 0.685], ["O", 0.8298, 0.6614, 0.7988], ["O", 0.8362, 0.9272, 0.8128], ["O", 0.476, 0.1802, 0.9113], ["O", 0.0888, 0.7642, 0.7445], ["O", 0.0223, 0.2088, 0.7481], ["O", 0.5641, 0.9309, 0.7984], ["O", 0.7418, 0.3254, 0.7672], ["O", 0.3653, 0.9232, 0.7452], ["O", 0.1544, 0.611, 0.8569], ["Ti", 0.3516, 0.2918, 0.7364], ["O", 0.36, 0.9625, 0.6954], ["Sn", 0.7447, 0.8038, 0.723], ["Ti", 0.3312, 0.991, 0.9419], ["N", 0.2106, 0.2208, 0.7974], ["O", 0.0209, 0.6768, 0.9115], ["O", 0.8328, 0.5847, 0.7458], ["O", 0.2384, 0.0861, 0.7443], ["O", 0.3568, 0.3478, 0.9177], ["Ti", 0.6752, 0.3922, 0.7402], ["Sn", 0.8223, 0.3162, 0.6681], ["Sn", 0.5031, 0.825, 0.9367], ["O", 0.8409, 0.6544, 0.6408], ["O", 0.7894, 0.7091, 0.6905], ["O", 0.1923, 0.8604, 0.9616], ["O", 0.2761, 0.5173, 0.6973], ["N", 0.9203, 0.897, 0.7506], ["N", 0.3269, 0.1717, 0.644], ["Sn", 0.2644, 0.0702, 0.7993], ["O", 0.6765, 0.9795, 0.9147], ["N", 0.8641, 0.9936, 0.7021], ["Ti", 0.1103, 0.3704, 0.7226], ["O", 0.5695, 0.2048, 0.7235], ["Ti", 0.7081, 0.9686, 0.8256], ["Ti", 0.601, 0.9879, 0.8784], ["Ti", 0.5113, 0.3275, 0.9344], ["O", 0.2275, 0.531, 0.9114], ["O", 0.1531, 0.8536, 0.6408], ["O", 0.1959, 0.3355, 0.9585], ["O", 0.1703, 0.2212, 0.8757]]}, "definitions": "The barrier for holes is the channel's valence edge less the insulator's, and that for electrons is the insulator's conduction edge less the channel's. By our own rule, the glass's valence edge passes over one filled level for every 20 anions, which in oxides usually puts it 0.2 to 0.7 eV under the highest, and with nitrogen can put it further. Its conduction edge passes over up to as many empty levels that are spread over fewer than ten atoms.", "run_times": ["r²SCAN and HSE06 on the channel's crystal (4 atoms): 11 s on 16 vCPUs (Intel Xeon).", "melt, quench and vibrations of the glass with PET-MAD, 6 runs (107 atoms): 877 to 2,845 s each on 4 vCPUs (AMD EPYC, Intel Xeon).", "r²SCAN relaxation of the glass in the DFT code, 6 runs (107 atoms): 274 to 1,668 s each on 16 vCPUs (AMD EPYC, Intel Xeon).", "levels of the glass in the DFT code, once with HSE06 and twice with dielectric-dependent PBE0, 6 runs (107 atoms): 598 to 853 s each on 16 vCPUs (Intel Xeon).", "melt and quench of the insulator on the channel with PET-MAD, 10 runs (289 atoms): 1,271 to 1,899 s each on 16 vCPUs (AMD EPYC).", "r²SCAN relaxation of the stack in the DFT code, 10 runs (379 atoms): 464 to 1,783 s each on 16 vCPUs (AMD EPYC, Intel Xeon)."]}